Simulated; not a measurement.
{"formula": "HgCd3S4", "space_group": "P-43m", "property": "point defect", "of": {"defect": "Hg vacancy"}, "method": {"name": "r²SCAN+rVV10 supercell at one k-point, searched from several starting structures in PBEsol, corrected for its size, and set against HSE06's band edges", "program": "VASP 6.6.1, with our DFT code for the band edges and the permittivity, and pydefect 0.10.1 for the correction", "known_error": "This sort of defect wasn't checked systematically, but donors' levels deeper than 0.1 eV were 0.4 eV from measured ones on average, and anion vacancies' 0.6 eV, and localised holes were up to 0.8 eV too deep; formation energies were 0.5 eV off for Schottky and Frenkel pairs, nearly all in halides, and a like calculation of neutral oxygen vacancies was 0.8 eV off."}, "notes": ["Charges from +4 to −2 were calculated, in a supercell of 48 atoms whose images lie 10.2 Å apart. There, at one mean-value k-point, away from Γ, VASP relaxed 30 defect structures with PBEsol, and then, with r²SCAN+rVV10, the best at each charge that the defect held. A relaxation stops, often at its first step in the second functional, once it is predicted to gain under 4 meV more in the first or 8 meV in the second, and that gain is counted. One that runs out of steps may have up to 50 meV left. The size correction (after Kumagai and Oba) uses a static permittivity of 11.4.", "The remaining notes are on the crystal's structure and ground state.", "Without spin–orbit coupling, a narrow gap in r²SCAN+rVV10 of a compound of Sb, Te, Hg or Tl can be too wide as well as too narrow."], "caution": "Some of these results are doubtful; see the notes after them.", "values": {"host_band_gap_eV": 1.66, "stable_charges": [4, 2, -1, -2], "further_charges_may_be_stable": true, "transition_levels": [{"charges": "+4/+2", "above_valence_band_eV": 0.06, "below_conduction_band_eV": 1.61}, {"charges": "+2/-1", "above_valence_band_eV": 0.55, "below_conduction_band_eV": 1.11}, {"charges": "-1/-2", "above_valence_band_eV": 0.8, "below_conduction_band_eV": 0.87, "kind": "hole localised at the defect"}], "formation_energy_with_fermi_level_at_valence_band_top_eV": {"+4": 1.35, "+3": 1.52, "+2": 1.46, "0": 2.6, "-1": 3.12, "-2": 3.92}, "formation_energy_with_fermi_level_in_mid_gap_eV": 2.25, "growth_for_these_energies": {"favours_the_defect": "most", "chemical_potentials_from_elements_at_0_K_eV": {"Hg": -0.48}, "in_equilibrium_with": ["the phases into which the crystal would decompose, in its place", "elemental S", "solid HgS from the Materials Project"]}, "opposite_growth": {"chemical_potentials_from_elements_at_0_K_eV": {"Hg": 0.0}, "in_equilibrium_with": ["the phases into which the crystal would decompose, in its place", "elemental Hg"], "adds_to_formation_energy_eV": 0.48}, "unpaired_electrons": {"+4": 0, "+2": 0, "-1": 1, "-2": 0}, "capture_of_a_carrier": {"charge_before": -1, "captures": "electron", "zero_phonon_line_eV": 0.87, "relaxation_energy_eV": 0.51, "mean_phonon_energy_meV": 17, "huang_rhys_factor": 30.0, "classical_barrier_to_nonradiative_capture_eV": 0.06, "emission_peak_if_radiative_eV": null, "emission_width_at_300_K_eV": null}}, "structure": {"cell": {"a": 5.861}, "sites": [["Hg", "1a", 0, 0, 0], ["Cd", "3c", 0, 0.5, 0.5], ["S", "4e", 0.2518, 0.2518, 0.2518]], "relaxed_in": "r²SCAN+rVV10", "starting_structure": "a calculated one from the Alexandria database"}, "ground_state": {"method": "r²SCAN+rVV10", "program": "our DFT code", "energy_above_hull_meV_per_atom": 15, "magnetic_order": "none"}, "notes_on_the_results": {"notes": ["Aligned by the mean electrostatic potential, HSE06's valence-band top lies 0.36 eV below r²SCAN+rVV10's, and its conduction-band bottom 0.28 eV above r²SCAN+rVV10's, whose gap is 1.03 eV with the supercell's settings. These values leave out spin–orbit coupling, which hardly changes the ground state's gap. Unless it is said below, a deep level stays put while those edges move, so its depth changes by that edge's shift.", "The level (+4/+2) takes more than one electron at once (negative U), and there the charge +3 lies 0.12 eV higher. The level (+2/−1) takes more than one electron at once (negative U), and there the charge +1 lies 1.05 eV higher by a hydrogen-like estimate and 0 lies 0.03 eV higher. At the level (−1/−2) the hole is localised on a single S (one with 3 Cd neighbours). Its energy is taken from the orbital that it empties, in the distorted cell with that orbital filled, since r²SCAN would spread it out, and moves with the valence-band top from r²SCAN to HSE06.", "At a charge of −2, its 4 nearest S (at first 2.56 Å away) move about 0.25 Å inwards. At a charge of +2, one S atom nearby moves 2.4 Å, into the empty site, and then has 2 S at 2.10 Å. At a charge of +4, one S atom nearby moves 2.2 Å, into the empty site, and then has 2 S at 1.98 to 2.12 Å, while one other S atom moves 2.2 Å towards the site, and 4 atoms have between them formed 3 S–S bonds of 1.98 to 2.13 Å. At a charge of −1 the defect has the localised hole. 68% of its orbital is on one S. The S's 3 bonds to Cd, of 2.48 Å, lengthen by 0.09 Å. The S moves 0.41 Å relative to those neighbours.", "At a charge of 0 it or the atoms near it can rearrange, but the best such structure that was found misses being stable by 0.03 eV where it comes nearest: one S atom nearby moves 1.0 Å towards the site, and then has 1 S at 2.11 Å, while one other S atom moves 1.0 Å towards the site.", "These energies put the crystal 15 meV per atom above its competing phases of other formulas, which is within the functional's error, so it is taken as level with them, which narrows the chemical potentials' range or fixes them.", "At a charge of −1 the defect can capture an electron from the conduction-band bottom, which frees 0.87 eV. The atoms then move, by 5.5 amu^½ Å in mass-weighted distance, and give 0.51 eV to phonons, so the emission peaks at 0.36 eV. Of that relaxation, 0.16 eV is the correction for the cell's size, mostly for the ions' polarisation beyond it. The motion and its forces are only those within the cell. By the forces that set off that motion, the phonons' mean energy is 17 meV, and so the Huang–Rhys factor is 30. That makes the band 0.22 eV wide at half its height in the cold, and 0.39 eV at 300 K. The two states' parabolas cross 0.06 eV up, which is the classical barrier to capture without light. Any error in HSE06's gap passes into these energies. Stiff modes rule the phonons' mean energy, so the Huang–Rhys factor is a lower bound. By these energies so much of what the capture frees goes to phonons that it would hardly give light, so its peak and width are only for information. In our tests in GaN, this method's emission peaks were 0.15 to 0.9 eV too low.", "At a charge of 0 or above, the vacancy's holes can bond the anions around it in many ways. So further starting structures brought those anions together, or moved one towards the empty site. The most promising new structures, if any, were also relaxed in r²SCAN+rVV10, and count where it finds them clearly lower. A still lower one isn't ruled out. That near the valence-band top, and at so high a charge, (+4/+2) may not lie in the gap at all, given the error of the correction for the cell's size.", "With the Fermi level at the valence-band top, Cd on Hg's site and a distant vacancy of Cd together cost 0.7 eV less, so there this vacancy may turn into such a pair.", "The level (+4/+2) lies inside r²SCAN's own valence band, and would leave the gap if it moved with that edge to HSE06's. Only the nearest neighbours are listed, so longer bonds may be left out."]}, "run_times": {"this_property": ["Our DFT code, r²SCAN single point, 2 runs (8 atoms): 5 s (54 k-points) and 10 s (256 k-points) on 4 vCPUs (AMD EPYC).", "Our DFT code, r²SCAN single point with band energies, 3 runs (8 atoms): from 6 s (5×5×5 k-mesh, bands at 4 k-points) to 8 s (54 k-points, bands at 19 k-points) on 4 vCPUs (AMD EPYC), summing to 21 s.", "Our DFT code, HSE06 single point (8 atoms, 5×5×5 k-mesh): 24 s on 16 vCPUs (AMD EPYC).", "Our DFT code, r²SCAN DFPT Γ-point phonons, permittivity and Born charges with their ground state (8 atoms, 108 k-points, 500-point k-mesh for the density and further k-points of its own for the field's response): 48 s on 16 vCPUs (AMD EPYC).", "pydefect, finite-size charge corrections, 41 runs: 2 to 3 s each on 4 vCPUs, summing to 1.7 min.", "Its runs, timed or not, include those on the perfect crystal, and any on an element, but not those behind its hull of competing phases."]}}